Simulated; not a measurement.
{"formula": "MgSiAsP", "space_group": "I2_12_12_1", "property": "lattice thermal conductivity", "of": {"temperature_K": 600}, "method": {"name": "the phonons' Boltzmann equation with three-phonon, four-phonon and isotope scattering, and wave-like tunnelling between branches, on forces from r²SCAN", "program": "The DFT code, phono3py 4.13 and FourPhonon 1.3, with our own scripts for the force constants", "known_error": "In our test of r²SCAN near 300 K on 44 crystals that are bonded in three dimensions, it lay typically 13% above single crystals' measured values and 50% above polycrystals', and one in ten was off by a factor of 2."}, "notes": ["As and P are ordered here on sites with like surroundings, over which a real sample may mix them at random. The conductivity is the ordered model's. Scattering by disorder is left out, so the disordered alloy's may be several times lower, above all where it mixes unlike masses.", "The conductivity is a mean over directions, for the perfect lattice as it is at 0 K, whether or not that survives to this temperature.", "The force constants were fitted to the forces in 178 randomly displaced supercells, with Born charges found by perturbation theory with r²SCAN.", "The strongest bonds set the cubic forces' share, which says little of a loosely held atom.", "The carriers' medians are weighted by the heat that each mode carries, and that of the free path needn't be the product of the other two. These medians follow whichever modes still carry the heat, so more scattering can raise them.", "Branches are counted from the lowest at each wavevector.", "The phonons' mesh has 1,210 wavevectors, and a listed mode's share of the heat is that of all its equivalent wavevectors together. The modes nearest Γ also stand for the longer waves that the mesh misses, so their shares, and those of the lowest frequencies, depend on the mesh.", "Tunnelling between branches is in the conductivity, and is left out of the shares of the heat and of the medians.", "The grains' walls are taken to scatter every phonon. The values by axis within one grain have the bulk crystal's tunnelling.", "Wavevectors q are in the reciprocal axes of the conventional cell.", "The remaining notes are on the crystal's structure and ground state.", "The gap in r²SCAN is typically 20 to 30% too narrow, by our tests."], "structure": {"cell": {"a": 5.78, "b": 5.853, "c": 10.44}, "sites": [["Mg", "4c", 0, 0.25, 0.1172], ["Si", "4c", 0, 0.25, 0.621], ["As", "4a", 0.2838, 0, 0.25], ["P", "4b", 0.25, 0.5452, 0]], "relaxed_in": "r²SCAN", "starting_structure": "a calculated one, made by putting other elements into a structure from the Materials Project or the Crystallography Open Database and relaxing it with the learned potential PET-OMat"}, "values": {"conductivity_W_per_m_K": 7.9, "conductivity_by_axis_W_per_m_K": {"a": 7.8, "b": 8.5, "c": 7.3}, "isotopically_pure_conductivity_W_per_m_K": 7.9, "conductivity_in_100_nm_grains_W_per_m_K": 4.3, "conductivity_by_axis_within_one_100_nm_grain_W_per_m_K": {"a": 4.3, "b": 4.7, "c": 3.8}, "frequency_below_which_heat_is_carried_in_100_nm_grains_cm-1": {"50%": 72, "90%": 187}, "percent_of_heat_by_the_lowest_three_branches_in_100_nm_grains": 67, "lattice_thermal_diffusivity_mm2_per_s": 4.4, "isochoric_heat_capacity_MJ_per_m3_K": 1.8, "heat_carriers": {"median_free_path_nm": 86, "median_speed_km_per_s": 3.2, "median_lifetime_ps": 22, "percent_of_heat_capacity_that_carries_half_the_heat": 0.67}, "frequency_below_which_heat_is_carried_cm-1": {"50%": 53, "90%": 142}, "percent_of_heat_by_frequency_cm-1": {"0 to 40": 33, "40 to 60": 22, "60 to 80": 20, "80 to 100": 6, "100 to 120": 4, "120 to 140": 4, "140 to 160": 3, "160 to 180": 2, "180 to 200": 1, "over 200": 5}, "percent_of_heat_by_branch": {"1": 29, "2": 31, "3": 22, "4": 2, "5": 3, "6": 2, "7 to 24": 11}, "modes_that_carry_the_most_heat": [{"branch": 2, "at": "q = (0, 1/11, 0)", "equivalent_wavevectors": 2, "frequency_cm-1": 21, "speed_km_per_s": 4.0, "lifetime_ps": 180, "percent_of_heat": 2.5}, {"branch": 3, "at": "q = (0, 1/11, 0)", "equivalent_wavevectors": 2, "frequency_cm-1": 32, "speed_km_per_s": 6.2, "lifetime_ps": 76, "percent_of_heat": 2.4}, {"branch": 3, "at": "q = (1/11, 1/11, 1/5)", "equivalent_wavevectors": 8, "frequency_cm-1": 64, "speed_km_per_s": 6.0, "lifetime_ps": 22, "percent_of_heat": 2.3}, {"branch": 2, "at": "q = (1/11, 0, 0)", "equivalent_wavevectors": 2, "frequency_cm-1": 21, "speed_km_per_s": 3.9, "lifetime_ps": 170, "percent_of_heat": 2.2}, {"branch": 3, "at": "q = (0, 1/11, 1/5)", "equivalent_wavevectors": 4, "frequency_cm-1": 52, "speed_km_per_s": 6.0, "lifetime_ps": 32, "percent_of_heat": 2.0}, {"branch": 2, "at": "q = (1/11, 1/11, 0)", "equivalent_wavevectors": 4, "frequency_cm-1": 31, "speed_km_per_s": 4.1, "lifetime_ps": 78, "percent_of_heat": 1.9}, {"branch": 3, "at": "q = (1/11, 0, 0)", "equivalent_wavevectors": 2, "frequency_cm-1": 32, "speed_km_per_s": 6.0, "lifetime_ps": 63, "percent_of_heat": 1.9}, {"branch": 2, "at": "q = (1/11, 1/11, 1/5)", "equivalent_wavevectors": 8, "frequency_cm-1": 35, "speed_km_per_s": 3.3, "lifetime_ps": 59, "percent_of_heat": 1.9}], "heat_capacity_weighted_anharmonic_linewidth_percent_of_frequency": 1.4, "cubic_forces_at_classical_thermal_displacements_percent_of_harmonic": 24, "four_phonon_percent_of_heat_carrying_phonons_scattering": 14, "tunnelling_percent_of_conductivity": 2}, "ground_state": {"method": "r²SCAN", "program": "dft", "energy_above_hull_meV_per_atom": 5, "magnetic_order": "none"}, "notes_on_the_results": {"notes": ["The conductivity would be 16% higher without four-phonon scattering, and 1% lower in the relaxation-time approximation.", "Our own correction for the longest sound waves, which phono3py's mesh samples poorly, gives 13% of the conductivity.", "Tunnelling isn't calculated again for the mean values without four-phonon scattering, with one isotope of each element and in grains, but is held at 0.18 W/(m K).", "By the fitted force constants, the lowest optical mode at Γ is 103 cm⁻¹, with 58% of its kinetic energy on As, 20% on Mg and 16% on P; and the lowest mode of the waves that double the cell, at q = (0, 1/2, 1/2), is 70 cm⁻¹, moving the atoms mostly along c, with 55% of its kinetic energy on As, 15% on Mg, 15% on P and 14% on Si.", "A separate calculation of its harmonic spectrum, by frozen waves, found no imaginary mode at its own wavevectors."]}, "run_times": {"this_property": ["Drawing of randomly displaced supercells: 2 s on 4 vCPUs (AMD EPYC).", "r²SCAN single point, 64 runs: from 9 s (40 atoms, 9 k-points) to 25 s (40 atoms, 2×2×2 k-mesh) on 16 vCPUs, summing to 13 min.", "r²SCAN single point, 118 runs: from 11 s (24 atoms, 9 k-points) to 35 s (32 atoms, 12 k-points) on 4 vCPUs (AMD EPYC), summing to 40 min.", "r²SCAN DFPT permittivity and Born charges with their ground state (8 atoms, 96 k-points, further k-points of its own for the field's response): 24 s on 16 vCPUs (AMD EPYC).", "phono3py and FourPhonon, phonon Boltzmann transport with three-phonon scattering and randomly sampled four-phonon processes, after a fit of force constants to given forces (8 atoms, 1,210 three-phonon q-points): 3.3 min on 16 vCPUs (AMD EPYC).", "Together these used 7.1 vCPU-hours."]}}